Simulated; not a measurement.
{"formula": "TiNb6Mn2", "space_group": "C2/m", "property": "relaxed structure and formation energy", "method": {"name": "r²SCAN", "program": "dft", "known_error": "On magnetic metals in our tests, it missed measured formation enthalpies by 0.08 eV per atom and volumes by 2% on average. Its competing phases and elements may have used any of our builds. Put on one zero, their energies agreed within 0.13 meV per atom in nine of ten, but about one magnetic run in fifty ended in another state."}, "notes": ["A learned potential took the relaxation's first steps, and DFT finished it. No distortion of lower symmetry was looked for, except any that an order of spins or orbitals brings, so the crystal may be unstable against one.", "In our tests the cohesive energies of 22 transition metals missed by 0.4 eV per atom on average, and a compound carries its elements' errors in proportion.", "The states at the Fermi level are averaged over about 0.1 eV.", "A label such as Nb1 counts that element's sites, in the structure's order.", "The formation energy is relative to ω-Ti (lower in r²SCAN than its usual form), bcc Nb and antiferromagnetic δ-Mn (lower in r²SCAN than its usual form).", "Our list of phases has no other structure of this formula, so none was compared.", "r²SCAN can give a metal moments that are too large, or that the real one lacks, and can choose the wrong order."], "structure": {"cell": {"a": 10.092, "b": 3.307, "c": 9.611, "beta": 108.48}, "sites": [["Ti", "2a", 0, 0, 0], ["Nb", "4i", -0.0083, 0, 0.3264], ["Nb", "4i", 0.325, 0, 0.1088], ["Nb", "4i", 0.3318, 0, 0.4456], ["Mn", "4i", 0.3395, 0, 0.7786]], "relaxed_in": "r²SCAN", "before_relaxation": {"source": "a calculated one from the Alexandria database", "space_group": "C2/m", "cell": {"a": 10.207, "b": 3.178, "c": 9.681, "beta": 109.32}, "sites": [["Ti", "2a", 0, 0, 0], ["Nb", "4i", 0.0063, 0, 0.3241], ["Nb", "4i", 0.3224, 0, 0.113], ["Nb", "4i", 0.3278, 0, 0.4342], ["Mn", "4i", 0.337, 0, 0.7803]]}}, "values": {"formation_energy_eV_per_atom": 0.035, "energy_above_hull_meV_per_atom": 79, "cohesive_energy_eV_per_atom": 5.49, "band_gap_eV": 0.0, "states_at_fermi_level_per_eV_per_atom": 0.99, "unenhanced_sommerfeld_coefficient_mJ_per_K2_per_mol_of_atoms": 2.34, "density_g_per_cm3": 7.81, "volume_Å3_per_atom": 16.9, "magnetic_order": "antiferromagnetic", "kind_of_order_is_decided_in_this_method": true, "net_moment_μB_per_formula_unit": 0.0, "dimensions_of_bonding": 3, "is_polar": false, "nearest_neighbours_Å": {"Nb–Nb": 2.72, "Ti–Mn": 2.78}, "neighbours": {"Ti": "4 Mn at 2.78 Å, 8 Nb (4 at 2.85, 2 at 3.11 and 2 at 3.16 Å) and 2 Ti at 3.31 Å", "Nb1": "10 Nb (6 at 2.78 to 2.87 and 4 at 3.26 to 3.31 Å), 3 Mn (2 at 2.78 and 1 at 3.17 Å) and 1 Ti at 3.16 Å", "Nb2": "7 Nb (4 at 2.72 to 2.78 and 3 at 3.22 to 3.31 Å), 4 Mn (2 at 2.79, 1 at 3.21 and 1 at 3.22 Å) and 3 Ti (2 at 2.85 and 1 at 3.11 Å)", "Nb3": "11 Nb (6 at 2.77 to 2.87 and 5 at 3.22 to 3.31 Å) and 3 Mn (2 at 2.83 and 1 at 3.18 Å)", "Mn": "2 Ti at 2.78 Å and 10 Nb (6 at 2.78 to 2.83 and 4 at 3.17 to 3.22 Å)"}, "shortest_distances_of_other_pairs_Å": {"Mn–Mn": 3.31}, "lowest_mixture_of_other_formulas": [{"formula": "Nb", "share_of_atoms": 0.667}, {"formula": "TiMn2", "space_group": "P6_3/mmc", "share_of_atoms": 0.333, "formation_energy_eV_per_atom": -0.134, "structure_is_from": "the Materials Project"}], "energy_above_that_mixture_meV_per_atom": 79}, "notes_on_the_results": {"notes": ["The hull is built from a list of measured and predicted phases of these elements, in the same method. Most of those were relaxed by a learned potential and then loosely by DFT, which in a few left the potential's cell as it was. Where a further search of such a phase's structure and magnetic order ended lower and lowers the hull, that result counts."]}, "run_times": {"relaxation_and_ground_state": ["The learned potential PET-OMat, first guess at the structure, which DFT may not use (9 atoms): 11 s on 4 vCPUs (AMD EPYC).", "r²SCAN single point, 3 runs (9 atoms): from 12 s (320 k-points, light settings) to 20 s (80 k-points, spin-polarised) on 4 vCPUs (AMD EPYC), summing to 46 s.", "r²SCAN single point, 22 runs: from 11 s (9 atoms, 735 k-points) to 62 s (18 atoms, 160 k-points, spin-polarised, light settings) on 16 vCPUs (AMD EPYC), summing to 10 min.", "r²SCAN relaxation, 5 runs: from 14 s (9 atoms, 288 k-points, 6 steps) to 40 s (18 atoms, 144 k-points, spin-polarised, 8 steps) on 16 vCPUs (AMD EPYC), summing to 2.3 min.", "r²SCAN single point, 4 runs (9 atoms, spin-polarised, light settings): from 24 s to 26 s (both of those: 288 k-points) on 16 vCPUs (AMD EPYC), summing to 1.7 min.", "r²SCAN single point with band energies (18 atoms, 320 k-points, bands at 241 k-points, spin-polarised): 87 s on 16 vCPUs (AMD EPYC).", "Together these used 4.2 vCPU-hours."]}}